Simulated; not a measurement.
{"formula": "Ba2IrTaO6", "space_group": "Fm-3m", "property": "lattice thermal conductivity", "of": {"temperature_K": 300}, "method": {"name": "the phonons' Boltzmann equation with three-phonon, four-phonon and isotope scattering, and wave-like tunnelling between branches, on forces from r²SCAN", "program": "The DFT code, phono3py 4.13 and FourPhonon 1.3, with our own scripts for the force constants", "known_error": "In our test of r²SCAN near 300 K on 44 crystals that are bonded in three dimensions, it lay typically 13% above single crystals' measured values and 50% above polycrystals', and one in ten was off by a factor of 2."}, "notes": ["The conductivity is a mean over directions, for the perfect lattice as it is at 0 K, whether or not that survives to this temperature.", "The force constants were fitted to the forces in 52 randomly displaced supercells, with Born charges found by perturbation theory with r²SCAN.", "The strongest bonds set the cubic forces' share, which says little of a loosely held atom.", "The carriers' medians are weighted by the heat that each mode carries, and that of the free path needn't be the product of the other two. These medians follow whichever modes still carry the heat, so more scattering can raise them.", "Branches are counted from the lowest at each wavevector.", "The phonons' mesh has 729 wavevectors, and a listed mode's share of the heat is that of all its equivalent wavevectors together. The modes nearest Γ also stand for the longer waves that the mesh misses, so their shares, and those of the lowest frequencies, depend on the mesh.", "Tunnelling between branches is in the conductivity, and is left out of the shares of the heat and of the medians.", "The crystal is taken as perfectly ordered, and any mixing of its elements on one kind of site, as in a solid solution, would usually lower the conductivity, and greatly if their masses differ widely.", "Wavevectors q are in the reciprocal axes of the conventional cell.", "The values leave out spin–orbit coupling.", "The remaining notes are on the crystal's structure and ground state.", "In our tests on compounds of Rh, Ir, Pd, Pt or Au with oxygen or a halogen, the gap in r²SCAN was typically 30 to 50% narrower than HSE06's, which may itself be too wide.", "With spin–orbit coupling a gap in r²SCAN is usually too narrow, so it needn't be nearer the real one than the gap without."], "values": {"conductivity_W_per_m_K": 10, "isotopically_pure_conductivity_W_per_m_K": 10, "conductivity_in_100_nm_grains_W_per_m_K": 7.2, "frequency_below_which_heat_is_carried_in_100_nm_grains_cm-1": {"50%": 124, "90%": 315}, "percent_of_heat_by_the_lowest_three_branches_in_100_nm_grains": 44, "lattice_thermal_diffusivity_mm2_per_s": 4.2, "isochoric_heat_capacity_MJ_per_m3_K": 2.49, "heat_carriers": {"median_free_path_nm": 28, "median_speed_km_per_s": 2.8, "median_lifetime_ps": 10, "percent_of_heat_capacity_that_carries_half_the_heat": 2.2}, "frequency_below_which_heat_is_carried_cm-1": {"50%": 85, "90%": 290}, "percent_of_heat_by_frequency_cm-1": {"0 to 50": 28, "50 to 100": 29, "100 to 150": 15, "150 to 200": 11, "200 to 250": 5, "250 to 300": 4, "300 to 350": 4, "over 350": 5}, "percent_of_heat_by_branch": {"1": 19, "2": 18, "3": 22, "4": 2, "5": 1, "6": 2, "7 to 30": 35}, "modes_that_carry_the_most_heat": [{"branch": 3, "at": "q = (1/9, 1/9, 1/9)", "equivalent_wavevectors": 8, "frequency_cm-1": 44, "speed_km_per_s": 5.5, "lifetime_ps": 37, "percent_of_heat": 6.7}, {"branch": 1, "at": "q = (1/9, 1/9, 1/9)", "equivalent_wavevectors": 8, "frequency_cm-1": 27, "speed_km_per_s": 3.3, "lifetime_ps": 62, "percent_of_heat": 4.2}, {"branch": 2, "at": "q = (1/9, 1/9, 1/9)", "equivalent_wavevectors": 8, "frequency_cm-1": 27, "speed_km_per_s": 3.3, "lifetime_ps": 62, "percent_of_heat": 4.2}, {"branch": 3, "at": "q = (1/3, 1/9, 1/9)", "equivalent_wavevectors": 24, "frequency_cm-1": 85, "speed_km_per_s": 5.0, "lifetime_ps": 12, "percent_of_heat": 4.0}, {"branch": 3, "at": "q = (2/9, 0, 0)", "equivalent_wavevectors": 6, "frequency_cm-1": 56, "speed_km_per_s": 5.8, "lifetime_ps": 27, "percent_of_heat": 3.9}, {"branch": 3, "at": "q = (2/9, 2/9, 0)", "equivalent_wavevectors": 12, "frequency_cm-1": 72, "speed_km_per_s": 5.3, "lifetime_ps": 17, "percent_of_heat": 3.4}, {"branch": 1, "at": "q = (2/9, 0, 0)", "equivalent_wavevectors": 6, "frequency_cm-1": 26, "speed_km_per_s": 2.9, "lifetime_ps": 70, "percent_of_heat": 2.5}, {"branch": 2, "at": "q = (2/9, 0, 0)", "equivalent_wavevectors": 6, "frequency_cm-1": 26, "speed_km_per_s": 2.9, "lifetime_ps": 70, "percent_of_heat": 2.5}], "heat_capacity_weighted_anharmonic_linewidth_percent_of_frequency": 1.3, "cubic_forces_at_classical_thermal_displacements_percent_of_harmonic": 15, "four_phonon_percent_of_heat_carrying_phonons_scattering": 5, "tunnelling_percent_of_conductivity": 3}, "structure": {"cell": {"a": 8.116}, "sites": [["Ba", "8c", 0.25, 0.25, 0.25], ["Ir", "4a", 0, 0, 0], ["Ta", "4b", 0.5, 0.5, 0.5], ["O", "24e", 0.255, 0, 0]], "relaxed_in": "r²SCAN", "starting_structure": "a calculated one from the Alexandria database"}, "ground_state": {"method": "r²SCAN", "program": "dft", "energy_above_hull_meV_per_atom": 16, "magnetic_order": "none"}, "notes_on_the_results": {"notes": ["The conductivity would be 5% higher without four-phonon scattering, and unchanged in the relaxation-time approximation.", "Our own correction for the longest sound waves, which phono3py's mesh samples poorly, gives 12% of the conductivity.", "The grains' walls are taken to scatter every phonon. The conductivity in grains includes 0.35 W/(m K) of tunnelling, which was calculated again with the walls' scattering added to the modes' widths.", "Tunnelling isn't calculated again for the mean values without four-phonon scattering and with one isotope of each element, but is held at 0.36 W/(m K).", "By the fitted force constants, the lowest optical mode at Γ is 124 cm⁻¹, with 100% of its kinetic energy on Ba; and the lowest mode of the waves that double the cell, at L, is 87 cm⁻¹, moving the atoms mostly across the wavevector, with 71% of its kinetic energy on Ba and 25% on Ta. A mode can be low because its atoms are heavy, so these shares needn't show which atom is held most loosely.", "A separate calculation of its harmonic spectrum, by frozen waves, found no imaginary mode at its own wavevectors."]}, "run_times": {"this_property": ["Drawing of randomly displaced supercells: 1 s on 4 vCPUs (AMD EPYC).", "r²SCAN single point, 24 runs: from 8 s (50 atoms, 9 k-points) to 16 s (50 atoms, 16 k-points) on 16 vCPUs (AMD EPYC), summing to 4.4 min.", "r²SCAN single point, 32 runs: from 15 s (30 atoms, 12 k-points) to 30 s (50 atoms, 2×2×2 k-mesh) on 4 vCPUs (AMD EPYC), summing to 12 min.", "r²SCAN DFPT permittivity and Born charges with their ground state (10 atoms, 5×5×5 k-mesh, further k-points of its own for the field's response): 32 s on 4 vCPUs (AMD EPYC).", "phono3py and FourPhonon, phonon Boltzmann transport with three-phonon scattering and randomly sampled four-phonon processes, after a fit of force constants to given forces (10 atoms, 729 three-phonon q-points): 44 s on 16 vCPUs (AMD EPYC).", "Together these used 2.2 vCPU-hours."]}}